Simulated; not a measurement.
{"formula": "Be(H2PO2)2", "space_group": "P4_12_12", "property": "Pockels effect", "method": {"name": "r²SCAN perturbation theory for χ⁽²⁾, the Raman tensors and the Born charges, and r²SCAN+rVV10 finite displacements for the vibrations at Γ, in a clamped cell at 0 K and at low optical frequency", "program": "The DFT code, with our own scripts for combining those by Veithen, Gonze and Ghosez's formula", "known_error": "In our tests on ten bulk crystals with gaps over 1.5 eV in r²SCAN, a main entry was typically 16% from the measured one and 0.6 to 1.3 times it, but three or four times off against films of AlN and GaN, and other entries were rougher."}, "notes": ["r is in Voigt's notation, with x, y and z along a, b and c. Symmetry gives the entries that aren't listed, and all change sign in the inverted crystal.", "Each largest value is over all polarisations of the light and directions of the field. The field's sense, which isn't given, is the one that makes r positive, and its parts' signs follow that.", "A field E changes the refractive index n by −n³rE/2.", "The groups that contain hydrogen are held in one orientation here. In a real crystal such groups often turn or are disordered, which can average their share of the effect away.", "The remaining notes are on the crystal's structure and ground state.", "The gap in r²SCAN+rVV10 is typically 20 to 30% too narrow, by our tests."], "structure": {"cell": {"a": 4.998, "c": 19.024}, "sites": [["Be", "4a", 0.01, 0.01, 0], ["H", "8b", 0.0075, 0.1623, 0.1851], ["H", "8b", 0.018, 0.4378, 0.3543], ["P", "8b", 0.0036, 0.4411, 0.1752], ["O", "8b", 0.0565, 0.2197, 0.9362], ["O", "8b", 0.0617, 0.7113, 0.9715]], "relaxed_in": "r²SCAN+rVV10", "starting_structure": "a measured one from the Crystallography Open Database"}, "values": {"largest_r_pm_per_V": 0.04, "largest_n3r_pm_per_V": 0.14, "largest_n3r_over_the_permittivity_along_the_field_pm_per_V": 0.04, "of_the_largest_r": {"light_polarised": "at θ = 45° from z, at any φ", "field": "at θ = 90° from z and at the light's φ plus 90°", "electrons_part_pm_per_V": 0.0, "ions_part_pm_per_V": 0.04, "clamped_permittivity_along_the_field": 3.92, "vibrations_that_give_most": [{"frequency_cm-1": 518, "part_pm_per_V": -0.13, "kinetic_energy": "69% on O and 26% on P"}]}, "r_pm_per_V": {"r41": 0.04}, "electrons_parts_pm_per_V": {"r41": 0.0}, "ions_parts_pm_per_V": {"r41": 0.04}, "refractive_indices_for_light_polarised": {"across c": 1.575, "along c": 1.557}}, "ground_state": {"method": "r²SCAN+rVV10", "program": "dft", "energy_above_hull_meV_per_atom": 32, "magnetic_order": "none"}, "notes_on_the_results": {"notes": ["The electrons' response keeps r²SCAN's own gap, which is about 6.5 eV on its k-mesh, though a mesh can miss the band edges. The cell is clamped, as above its acoustic resonances, so the part that a piezoelectric strain adds is left out.", "An assumed error of 0.06 eV/Å² in the force constants could change the largest r by about 0.05 pm/V.", "The product n³r is largest for about the same light and field as r.", "The ratio of n³r to the clamped permittivity along the field is largest for about the same light and field as r.", "The remaining notes are on the crystal's structure and ground state.", "Its volume ends 6% smaller than in the measured structure from which it began. The calculation leaves out thermal and zero-point expansion."]}, "run_times": {"this_property": ["r²SCAN DFPT Raman tensors and χ⁽²⁾ with their ground state (44 atoms, 16 k-points, further k-points of its own for the field's response): 37 s on 16 vCPUs (Intel Xeon).", "r²SCAN+rVV10 finite-difference Γ-point phonons with their ground state (44 atoms, 32 k-points): 3.8 min on 16 vCPUs (AMD EPYC).", "r²SCAN DFPT permittivity and Born charges with their ground state (44 atoms, 32 k-points, further k-points of its own for the field's response): 13 s on 16 vCPUs (AMD EPYC).", "Together these used 74 vCPU-minutes."]}}